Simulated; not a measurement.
{"formula": "Ra2AcNbO6", "space_group": "C2/m", "property": "refractive index and optical absorption", "method": {"name": "r²SCAN by independent particles, moved to HSE06's gap, without excitons, local fields, phonons or spin–orbit coupling", "program": "dft", "known_error": "In our tests on 54 crystals with direct gaps over 1.2 eV, it missed the refractive index measured below the gap by 3% on average, while Abbe numbers were about a quarter too high, and absorption near the edge was often only half the measured."}, "notes": ["The onsets share the error of HSE06's gap. In our tests on 35 oxides of early transition metals to which it gave over 4 eV, HSE06's gap was always wider than the measured one, mostly an edge of absorption, by 1.0 eV on average.", "Coordinates of k are in the reciprocal axes of the conventional cell.", "The remaining notes are on the crystal's structure and ground state.", "Nearly all the compounds of Ra from which the hull is built are copies of like elements' compounds, so a missing competing phase is likelier than usual.", "In a wide-gap oxide of Ti, V, Nb, Ta, Mo or W, the gap in r²SCAN is typically 0 to 15% below the measured edge of absorption, by our tests.", "With spin–orbit coupling a gap in r²SCAN is usually too narrow, so it needn't be nearer the real one than the gap without."], "caution": "Some of these results are doubtful; see the notes after them.", "values": {"refractive_index_at_long_wavelengths": 2.05, "electronic_permittivity": 4.2, "refractive_index_at_589_nm": 2.1, "refractive_index_at_589_nm_by_polarisation": {"along b": 2.09, "at 15° from a": 2.09, "at 20° from c": 2.1}, "birefringence_at_long_wavelengths": 0.012, "birefringence_at_589_nm": 0.013, "abbe_number": 33, "onset_of_direct_absorption_at_1_per_μm_eV": 4.95, "onset_above_band_gap_eV": 0.48, "onset_of_direct_absorption_at_10_per_μm_eV": 5.48, "direct_absorption_at_589_nm_per_μm": 0, "efficiency_of_an_ideal_solar_cell_0.5_μm_thick_by_direct_absorption_percent": 0.0}, "structure": {"cell": {"a": 10.788, "b": 6.233, "c": 6.314, "beta": 125.14}, "sites": [["Ra", "4i", 0.2476, 0, 0.7422], ["Ac", "2a", 0, 0, 0], ["Nb", "2d", 0, 0.5, 0.5], ["O", "4i", 0.2772, 0, 0.2151], ["O", "8j", 0.0344, 0.2726, 0.3131]], "relaxed_in": "r²SCAN", "starting_structure": "a guess, made by putting other elements into another crystal's structure, with its cell estimated from like compounds, by learned potentials and a fit to DFT's volumes"}, "ground_state": {"method": "r²SCAN", "program": "dft", "energy_above_hull_meV_per_atom": 0, "magnetic_order": "none"}, "notes_on_the_results": {"notes": ["Every transition is moved up by 0.99 eV, which makes the least direct gap 4.59 eV, as in HSE06. The band gap in HSE06 is 4.47 eV, and without phonons nothing is absorbed between the two.", "The transition across r²SCAN's least direct gap, at the zone-boundary point k = (1, 0, 0), is weak: its Kane energy 2|p|²/m is 0.02 eV, as a mean over polarisations. The first transition at that point whose mean Kane energy is 1 eV or more lies 1.26 eV higher.", "Direct absorption that is under 1 per μm, but can still matter in a thick piece, begins at the least direct gap of 4.59 eV.", "Some polarisation reaches 1 per μm at 4.91 eV, and at 5.01 eV all of them do, a spread of 0.11 eV. The first polarisation lies along b and the last at 25° from c, 90° apart.", "Up to 12 eV, the mean ε₂, smoothed by 0.1 eV, has peaks of 7.4 at 6.2 eV, 5.5 at 8.2 eV and 5.1 at 9.9 eV.", "Spin–orbit coupling, which is left out, narrows the least direct gap by 0.17 eV, and may move the onsets by as much."]}, "run_times": {"this_property": ["HSE06 single point with band energies (10 atoms, 3×3×3 k-mesh, bands at 8 k-points): 13 s on 16 vCPUs (AMD EPYC).", "r²SCAN single point with independent-particle optics, 2 runs (10 atoms, 105 k-points): 14 s (1 k-point for the optics, 47 empty bands) and 2.9 min (63 empty bands, k·p interpolation between the k-points) on 4 vCPUs (AMD EPYC).", "Together these used 16 vCPU-minutes."]}}